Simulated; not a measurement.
{"formula": "Tb4Rh7Sb6", "space_group": "Im-3m", "property": "phonon-limited electrical resistivity", "method": {"name": "Harmonic phonons and their coupling to the electrons by linear response in r²SCAN, without spin–orbit coupling, and then the Boltzmann equation, whose result our own script scales to the converged plasma energy", "program": "our DFT code", "known_error": "In our tests it gave 0.35 to 1.6 times the measured resistivities of 37 compounds, and typically 0.85 times, but no crystal in those tests has 4f moments."}, "notes": ["The mesh of phonons stands for a supercell 15 Å wide. The electrons' smearing of 0.4 eV, with which the phonons were calculated, can hide a weak charge-density wave. For the sums over the Fermi surface, the phonons and their coupling were interpolated onto a much denser mesh.", "The wire is a square one along an edge of the cubic cell, whose walls scatter every electron diffusely. Wires in other directions may differ: in our two tests on cubic metals, they gave up to 7% more in NiAl, and about twice as much in ReO₃.", "The mean free path isn't scaled to the converged plasma energy, and its convergence with the mesh for the Fermi surface wasn't checked. With an eighth of the points on the mesh for the Fermi surface, the resistivity comes out within 1%, and the wire's differs by under 1%. The full mesh's density of states is within 3% of the converged one. The phonons' own mesh wasn't refined.", "The 4f moments of Tb, which would scatter the carriers too, are left out.", "In our tests on 20 superconductors, λ in r²SCAN was typically 1.5 times the value inferred from experiment.", "The remaining notes are on the crystal's structure and ground state.", "Tb is calculated as trivalent, with its 4f electrons held in the core, so their moment and levels are left out. Its PAW file is pslibrary's, regenerated with an added f projector that was set by agreement with VASP.", "The ground state's values with spin–orbit coupling are our DFT code's without it, plus the changes that VASP finds in r²SCAN, since our DFT code can't add it with our PAW files that hold 4f electrons in the core."], "values": {"resistivity_300K_microohm_cm": 87, "resistivity_rise_300K_percent_per_K": 0.35, "resistivity_77K_microohm_cm": 17, "resistivity_of_8nm_wire_along_best_of_three_axes_300K_microohm_cm": 110, "current_weighted_mean_free_path_300K_nm": 3.0, "drude_lifetime_300K_fs": 8.5, "electronic_thermal_conductivity_by_wiedemann_franz_300K_W_per_m_K": 8.4, "plasma_energy_eV": 2.6, "root_mean_square_fermi_speed_1e6_m_per_s": 0.33, "states_of_both_spins_at_fermi_level_per_eV_per_atom": 0.47, "electron_phonon_coupling_lambda": 0.46, "transport_electron_phonon_coupling": 0.49, "phonon_energy_below_which_half_of_the_transport_coupling_lies_meV": 12, "phonon_energy_below_which_half_of_the_resistivity_at_77K_lies_meV": 11}, "structure": {"cell": {"a": 8.75}, "sites": [["Tb", "8c", 0.25, 0.25, 0.25], ["Rh", "2a", 0, 0, 0], ["Rh", "12d", 0.25, 0, 0.5], ["Sb", "12e", 0.3184, 0, 0]], "relaxed_in": "r²SCAN", "starting_structure": "a calculated one from the Materials Project"}, "ground_state": {"method": "r²SCAN", "program": "our DFT code", "energy_above_hull_meV_per_atom": 0, "magnetic_order_without_4f_moments": "none"}, "notes_on_the_results": {"notes": ["In μΩ cm, the resistivity is 1207 times the transport coupling, λ_tr, over the square of the plasma energy in eV, times 0.98 for how fully 300 K excites the phonons, and times 1.00 for the rest: the current favours the states that scatter least, and the bands change within kT of the Fermi level. The rise with temperature and the value at 77 K are by Ziman's formula, which at 77 K lay 10 to 80% above the full Boltzmann equation in our tests."]}, "run_times": {"this_property": ["Our DFT code, r²SCAN single point, 2 runs (17 atoms): 11 s (3×3×3 k-mesh) and 30 s (7×7×7 k-mesh) on 4 vCPUs (Intel Xeon).", "Our DFT code, r²SCAN relaxation (17 atoms, 5×5×5 k-mesh, 2 steps): 8 s on 16 vCPUs (Intel Xeon).", "Our DFT code, r²SCAN DFPT electron–phonon coupling with its ground state, Boltzmann resistivity and Eliashberg equations (17 atoms, 4×4×4 k-mesh, 2×2×2 q-mesh, 12×12×12 fine k- and q-mesh): 16 min on 60 vCPUs (Intel Xeon).", "Together these used 16 vCPU-hours."]}}